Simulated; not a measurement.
{"film": "amorphous In₂O₃ (in cells of 150 atoms)", "defect": "a proton", "series": "Protons in whole cells of amorphous oxides, from film to film", "method": "Plane-wave PAW DFT in our DFT code, at the one k-point (¼, ¼, ¼) and at the film's own fixed lattice. r²SCAN found the structures, with the middle of a smooth cutoff at 330 eV in the searches and then at 540 eV. HSE06, DD-PBE0 and HISS are single points at those structures, at 510 eV. DD-PBE0 has 1/ε∞ = 0.238 of exact exchange, by the film's calculated ε∞, and HISS is a double range-separated hybrid. An even number of electrons was relaxed without spin, and then tested for a lower magnetic state in r²SCAN, but not in the hybrids. \"HSE06, relaxed\" has each structure converged again in HSE06. The search alone was at the k-point (½, ½, ½). A site is named by the metals about its O in the perfect film. The proton was relaxed from three starts on every O, and from more on the lower ones, with no anneal of the film. The hydride was relaxed in holes throughout the cell, and again about the lowest. A minimum or a hop wasn't kept if its atoms that move over 0.5 Å are 20 or more, and form a chain across the cell, and so join their own images. A glass can relax for good when it's disturbed. So at low or limiting minima the defect was undone and the film relaxed, and any gain of over 0.05 eV was added back there, and at each minimum that is nearer to that film than to the first. That test can miss a gain, so a low site may still owe some of its depth to one. It can also find a gain that a form hadn't taken, which puts that form too high. At −1, H was also searched throughout the cell as a hydroxyl beside two electrons that metals trap, mostly by drawing two metals together as the O between them made way, or by making room for a lone pair on any Sn, Sb or Ge. That search was at (¼, ¼, ¼), and passed over any form whose undoing left the glass itself lower. Each such form has its own correction for images. It had no hops, so how fast it arises is unknown. Hops between those minima were then tried in rounds, the likeliest to carry the flow first, by nudged elastic bands or from guessed saddles, and each saddle was converged and relaxed down both sides. It gets the lesser of their gains, and lies no lower than either. A converged elastic band also joins its own ends, at its top, and a low one that failed to was run longer, with twice the images. A band can step over a narrow saddle or a gain, or pass through a minimum or a hop that spans the cell, and so may join its ends too low. The search paired only minima whose O lie within 3.5 Å in the perfect film, and tried at most two hops between two O. But the film can shift two O together, so a last stage also allowed pairs whose O lie further apart, and any hop that was guessed to be low. It tried those that were likely to lower the way across, in up to six rounds. The long-range barrier is the top of the lowest way that was found from a site to its own periodic image, over the cell's lowest site, without the zero-point energy. The diffusivity D is that of one defect in equilibrium on the whole periodic network, as the mean of three axes. The search aims at the lowest way in any direction, so D is often that of one channel, which repeats from cell to cell. Rates are from harmonic transition-state theory with quantum modes and no thermal expansion, times Skodje and Truhlar's tunnelling factor for a parabolic barrier. A prefactor is one saddle's rate divided by exp(−barrier/kT), so it includes the zero-point energy, which the barrier leaves out. Every method's rate has r²SCAN's prefactor, in which any other mode within 15 cm⁻¹ of zero counts as 15. The modes are the whole cell's, at the search's settings. A site's share of the time includes its vibrations' free energy, and a rate from the lowest site counts only for that site's share. Only the sites and saddles that matter most were converged at 540 eV, and have their own hybrids and modes. The rest keep the search's energies, moved as those moved on average, though a hybrid can reorder them by a few tenths of an eV. A linear fit of ours, of the hybrids' energies to interatomic distances, then picked any further minima of charge +1 that a hybrid might put under the lowest, and up to three of those were converged too. One was passed over if it lay in another relaxed film, or if its own or a neighbour's undoing showed a gain in r²SCAN, or by that fit one of over half its depth in a hybrid. No value is the fit's. It also picked saddles to converge, where their assumed heights made a hybrid's way across seem too low or too high. A step's free energy is never taken as lower than that of either end. Where unconverged minima more than halved D in that way, the weightiest were converged too. A missed hop would make D too low, and a missed deeper site too high. A real film also has rarer and deeper sites than one cell, and other defects that trap, so fewer defects should move more slowly there. A formation energy has the Fermi level at the same method's conduction edge, with the atoms at rest, counts O from ½O₂ and H from ½H₂, and has Kumagai and Oba's correction for a charge's images, as the mean over the cell's converged structures at that charge. The level is the Fermi level at which the lowest forms that were found at the two charges tie, wherever they lie in the cell. It's counted from that edge, so one in the gap is negative. D at the edge is for the Fermi level at the conduction edge, if the proton freely becomes the cell's lowest hydride or, where that was searched, its lowest hydroxyl beside two trapped electrons, which are assumed not to move. It counts H's own three modes in each. A hydride can in fact hop, which may raise it by several decades where the (+1/−1) level is in the gap, while a lower form at −1 would lower it. A metal counts as bonded to O and to H within 2.65 and 2.45 Å for In. A bond to O is broken or made if it passes that by 0.15 Å on both sides. Each quantity is over those cells that have it.", "film's_making": "The film is modelled by 6 cubic and periodic cells of 150 atoms, with no surface and no hydrogen of their own. They're fully oxidised (In at +3), so no cation dopes them, and they have no carriers. A learned potential cooled each from a melt, at 30 K/ps from 1,900 to 700 K, at no pressure. 6 more of this film's cells were dropped for beginning to crystallise. r²SCAN relaxed the cells to zero pressure, though a cube keeps a shear stress, mostly of 1 to 2 GPa, and aged them: it put a vacancy (neutral, and +2) or a proton at each O, or a hydride beside each metal atom, relaxed, undid that and relaxed again, and kept forms that were over 0.04 eV lower with no O–O or metal–metal bond. A wider search can still find lower ones. A sputtered or ALD film isn't made so, and its structure may differ.", "known_errors": {"sites": "The following tests are of the same methods in amorphous In–Ga–Zn oxides, and not in this film. In six cells of different compositions, r²SCAN's search for the proton went on with more starts at every O and about 70% more hops, which lowered the lowest site in one, by 0.06 eV. An anneal by a learned potential, of 32 ps at up to 900 K, then led to a deeper site in two, by 0.12 and 0.18 eV (9 and 15% of the long-range barrier), or in all six, by up to 0.5, if changes that span the cell count. None of those cells was of lowered density. Some of a site's depth in a hybrid may be a gain of the film's that r²SCAN lacks. The remaining tests were of defects at single sites in such films. Forms in five compositions were relaxed again in cells eight times as large, in r²SCAN at the lower cutoff and with no new search. Some bare vacancies then gave their electrons to the band, and fell by 0.4 to 1.5 eV (30% of r²SCAN's gap or more), so the small cell can hold forms that a film wouldn't. They were all three neutral ones whose filled level lay within 0.3 eV of the conduction edge, three of 13 from there to 0.7, and seven of nine at +1 within 0.6, but none of 13 deeper forms. With electrons kept at the defect, 39 levels moved by 0.05 eV (root mean square; 4% of that gap), and 81 formation energies by 0.06, but 20 others, in which more than five atoms move over 0.5 Å, by 0.18 (15%). At the same structures, 16 r²SCAN levels differed in VASP by 0.04 eV, and 40 formation energies by 0.07 (root mean squares; 3 and 5% of the gap). From each method's conduction edge, 29 levels lay on average 0.57 eV higher in r²SCAN than in the RPA with G₀W₀'s edge, and 0.40 higher in HSE06 (19 and 14% of G₀W₀'s gap). DD-PBE0's and HISS's differed from the RPA's by 2 and 5% of it (root mean squares), though their gaps are 17% wider. Those tests were made before the hydroxyl was searched at −1. With about twice the starts its energy stayed within 0.05 eV at 17 of 24 sites, fell at six, by up to 0.3 eV (about 25% of r²SCAN's gap), and rose at one, by 0.4. A site then also starts from the whole cell's other minima, which lowered about one in eight, by a median of 0.3 eV and up to 1.2. Others may be missed by as much. In cells eight times as large, 20 forms with two electrons trapped beside one H were relaxed again too. Five of the nine whose filled level lay over r²SCAN's conduction edge or within 0.3 eV of it gave them to the band, but none of 11 deeper ones. With their electrons kept, their levels moved by 0.05 eV (root mean square; 3% of r²SCAN's gap). With the hydroxyl, 13 r²SCAN levels differed in VASP by 0.02 eV (2% of the gap), and 11 lay on average 0.57 eV over the RPA's, HSE06's 0.36 over, DD-PBE0's 0.04 under and HISS's 0.06 over (19, 12, 1 and 2% of G₀W₀'s gap). The correction for images puts its whole charge at the H, which by a model of two point charges lowers its level by about 0.02 eV.", "diffusion": "The following tests are of the same methods in amorphous In–Ga–Zn oxides, and not in this film. In six cells of different compositions, r²SCAN's search went on with more starts at every O and about 70% more hops, but within its limits on which minima it pairs. That moved the barrier by at most 0.04 eV (3%), and D at 300 °C by at most 0.4 of a decade. An anneal by a learned potential, of 32 ps at up to 900 K, then led to a deeper site in two, by 0.12 and 0.18 eV (9 and 15% of the barrier, and about a decade in D), or in all six, by up to 0.5, if changes that span the cell count. In 14 cells the lowest site and the two weightiest saddles were converged again in a cell eight times as large, in r²SCAN at the lower cutoff and with no new search. The heights of 27 saddles moved by 0.12 eV (root mean square; 9% of the mean barrier), and by up to 0.3, while 1 didn't converge. None of those cells was of lowered density. Some of a site's depth in a hybrid may be a gain of the film's that r²SCAN lacks. The remaining tests were of single hops in such films. At the full cutoff and with opposite finite differences, 12 hops' r²SCAN prefactors moved by 0.08 of a decade (root mean square; 20%), but the harmonic approximation itself wasn't tested. At the same structures, 31 r²SCAN barriers differed in VASP by 0.05 eV (root mean square; 6%). Against the RPA at the same structures, 36 barriers of defects with H were on average 12% lower in r²SCAN, and 7 to 8% in HSE06 and DD-PBE0, while HISS's scattered by 12%. For 24 of bare vacancies, the root mean square difference was 5% in HSE06 and DD-PBE0, 10% in r²SCAN and 14% in HISS."}, "lab_check": {"sites": "Nothing that this method gives for defects in this film has been checked against measurements. Against six measured amorphous oxides with Sn or Mg, HSE06's gaps were on average 31% too narrow, and HISS's and DD-PBE0's 12 and 15% off (root mean squares). What follows is of the same method in oxides of In, Ga and Zn alone. We found no measured thermodynamic level or formation energy of this defect in an amorphous film, so those and their trends with composition are unchecked. r²SCAN and HSE06 make H a shallow donor in crystalline ZnO, In₂O₃ and β-Ga₂O₃, as H or muonium is observed to be, while DD-PBE0 and HISS put its (+1/−1) level 0.3 eV under β-Ga₂O₃'s conduction edge. In dense amorphous InGaZnO₄ each method makes the lowest H⁺ stabler than the lowest H⁻ up to the conduction edge, in all eight cells, and in HSE06 no neutral atom was stable at any of 58 sites, as measured carriers and muons imply. A hydroxyl beside two trapped electrons, which was searched after that check, is stabler than the cell's lowest H⁺ at the edge in one of them in DD-PBE0 and HISS, and in none in r²SCAN or HSE06. With no bar set, H⁻'s filled level there (at the 50 or so sites where it stood out from the valence band) was on average 27% shallower in HSE06 than a measured state that grows with H but may be OH's, and 3 to 6% deeper in HISS and DD-PBE0. Five of hydrogen's harmonic wavenumbers in crystalline ZnO and In₂O₃ were 5.3% from measured ones in r²SCAN (root mean square, with the stretches' anharmonicity taken out), which just misses our bar of 5%. HSE06's gap of amorphous InGaZnO₄ is 21% under measured ones, and DD-PBE0's and HISS's are 8 to 9% over.", "diffusion": "Nothing that this method gives for defects in this film has been checked against measurements. Against six measured amorphous oxides with Sn or Mg, HSE06's gaps were on average 31% too narrow, and HISS's and DD-PBE0's 12 and 15% off (root mean squares). What follows is of the same method in oxides of In, Ga and Zn alone. For H⁺ in crystalline In₂O₃, HSE06's diffusivity at 450 °C was 6 times the measured one, within our bar of 30 times, but its activation energy was 44% (0.21 eV) too high, which misses our bar of 25%. In amorphous InGaZnO₄, HSE06's diffusivity (a geometric mean of eight cells) was off from four measured ones by a factor of 12 (from the logarithms' root mean square), within the bar of 30, being about 12 times too low at 100 °C and 19 times too high at 400. Its activation energy was 54% (0.44 eV) over the slope through those four, which misses the bar of 25%, and the other methods' were 46 to 68% over. The search was widened after the first comparison, in which HSE06 had a factor of 14 and 61%. The four are from one study, by way of a later paper's figure, of films rich in H whose ratio we took to be 1:1:1, and don't lie on one line: deuterium's slope up to 200 °C is 0.89 eV, and H's from 300 °C is 1.29. In crystalline ZnO, where we set no bar as measured slopes disagree, HSE06's diffusivity at 300 °C was about 85 times two measured ones, which traps may lower. Models of films' anneals and transistors' drift that were built on like calculations have missed their tests against measurements."}, "density_g/cm³": 7.01, "cells": 6, "the level (+1/−1) between a cell's lowest forms, with H⁻ alone at −1, from the conduction edge, in eV": {"cells": 6, "mean": {"r²SCAN": 1.61, "HSE06": 1.52, "DD-PBE0": 1.26, "HISS": 1.13, "HSE06, relaxed": 1.48}, "standard_deviation": {"r²SCAN": 0.07, "HSE06": 0.08, "DD-PBE0": 0.08, "HISS": 0.09, "HSE06, relaxed": 0.08}, "least": {"r²SCAN": 1.48, "HSE06": 1.38, "DD-PBE0": 1.12, "HISS": 0.97, "HSE06, relaxed": 1.34}, "most": {"r²SCAN": 1.68, "HSE06": 1.58, "DD-PBE0": 1.32, "HISS": 1.23, "HSE06, relaxed": 1.55}}, "the level (+1/−1) between a cell's lowest forms, with the lower of H⁻ and a hydroxyl beside two trapped electrons, from the conduction edge, in eV": {"cells": 6, "mean": {"r²SCAN": 1.33, "HSE06": 1.19, "DD-PBE0": 0.93, "HISS": 0.85, "HSE06, relaxed": 1.13}, "standard_deviation": {"r²SCAN": 0.26, "HSE06": 0.27, "DD-PBE0": 0.26, "HISS": 0.27, "HSE06, relaxed": 0.3}, "least": {"r²SCAN": 1.04, "HSE06": 0.9, "DD-PBE0": 0.65, "HISS": 0.52, "HSE06, relaxed": 0.75}, "most": {"r²SCAN": 1.61, "HSE06": 1.52, "DD-PBE0": 1.26, "HISS": 1.2, "HSE06, relaxed": 1.49}, "note": "In 6 of those cells it rests on a trap that is shallow in r²SCAN, and half or more of such forms ionised in a larger cell of an In–Ga–Zn oxide."}, "a cell's lowest formation energy at charge +1, with the Fermi level at the conduction edge, in eV": {"cells": 6, "mean": {"r²SCAN": -1.79, "HSE06": -1.73, "DD-PBE0": -1.47, "HISS": -1.43, "HSE06, relaxed": -1.69}, "standard_deviation": {"r²SCAN": 0.1, "HSE06": 0.1, "DD-PBE0": 0.1, "HISS": 0.13, "HSE06, relaxed": 0.11}, "least": {"r²SCAN": -1.94, "HSE06": -1.83, "DD-PBE0": -1.57, "HISS": -1.54, "HSE06, relaxed": -1.81}, "most": {"r²SCAN": -1.66, "HSE06": -1.56, "DD-PBE0": -1.3, "HISS": -1.2, "HSE06, relaxed": -1.51}}, "a cell's lowest formation energy at charge −1 as H⁻, with the Fermi level at the conduction edge, in eV": {"cells": 6, "mean": {"r²SCAN": 1.42, "HSE06": 1.31, "DD-PBE0": 1.05, "HISS": 0.83, "HSE06, relaxed": 1.26}, "standard_deviation": {"r²SCAN": 0.22, "HSE06": 0.23, "DD-PBE0": 0.23, "HISS": 0.26, "HSE06, relaxed": 0.23}, "least": {"r²SCAN": 1.09, "HSE06": 0.94, "DD-PBE0": 0.68, "HISS": 0.4, "HSE06, relaxed": 0.9}, "most": {"r²SCAN": 1.7, "HSE06": 1.57, "DD-PBE0": 1.31, "HISS": 1.09, "HSE06, relaxed": 1.54}}, "the long-range barrier at charge +1, in eV": {"cells": 6, "mean": {"r²SCAN": 1.33, "HSE06": 1.36, "DD-PBE0": 1.35, "HISS": 1.4, "HSE06, relaxed": 1.35}, "standard_deviation": {"r²SCAN": 0.11, "HSE06": 0.1, "DD-PBE0": 0.11, "HISS": 0.11, "HSE06, relaxed": 0.09}, "least": {"r²SCAN": 1.23, "HSE06": 1.27, "DD-PBE0": 1.26, "HISS": 1.23, "HSE06, relaxed": 1.27}, "most": {"r²SCAN": 1.48, "HSE06": 1.52, "DD-PBE0": 1.53, "HISS": 1.52, "HSE06, relaxed": 1.51}}, "D's activation energy from 100 to 400 °C, in eV": {"cells": 6, "mean": {"r²SCAN": 1.25, "HSE06": 1.27, "DD-PBE0": 1.27, "HISS": 1.33, "HSE06, relaxed": 1.26}, "standard_deviation": {"r²SCAN": 0.14, "HSE06": 0.14, "DD-PBE0": 0.15, "HISS": 0.14, "HSE06, relaxed": 0.14}, "least": {"r²SCAN": 1.13, "HSE06": 1.1, "DD-PBE0": 1.1, "HISS": 1.16, "HSE06, relaxed": 1.12}, "most": {"r²SCAN": 1.45, "HSE06": 1.47, "DD-PBE0": 1.48, "HISS": 1.53, "HSE06, relaxed": 1.47}}, "the formation energy at charge +1 at the top of the lowest way of hops across a cell, with the Fermi level at the conduction edge, in eV": {"cells": 6, "mean": {"r²SCAN": -0.46, "HSE06": -0.38, "DD-PBE0": -0.12, "HISS": -0.03, "HSE06, relaxed": -0.34}, "standard_deviation": {"r²SCAN": 0.06, "HSE06": 0.07, "DD-PBE0": 0.07, "HISS": 0.07, "HSE06, relaxed": 0.07}, "least": {"r²SCAN": -0.54, "HSE06": -0.47, "DD-PBE0": -0.21, "HISS": -0.15, "HSE06, relaxed": -0.41}, "most": {"r²SCAN": -0.38, "HSE06": -0.28, "DD-PBE0": -0.03, "HISS": 0.04, "HSE06, relaxed": -0.24}}, "log10 of D, in cm²/s, at 100 °C": {"cells": 6, "mean": {"r²SCAN": -18.5, "HSE06": -18.5, "DD-PBE0": -18.5, "HISS": -19.2, "HSE06, relaxed": -18.3}, "standard_deviation": {"r²SCAN": 1.6, "HSE06": 1.7, "DD-PBE0": 1.7, "HISS": 1.7, "HSE06, relaxed": 1.7}}, "log10 of D, in cm²/s, at 200 °C": {"cells": 6, "mean": {"r²SCAN": -14.9, "HSE06": -14.8, "DD-PBE0": -14.9, "HISS": -15.4, "HSE06, relaxed": -14.7}, "standard_deviation": {"r²SCAN": 1.3, "HSE06": 1.3, "DD-PBE0": 1.4, "HISS": 1.4, "HSE06, relaxed": 1.3}}, "log10 of D, in cm²/s, at 300 °C": {"cells": 6, "mean": {"r²SCAN": -12.6, "HSE06": -12.5, "DD-PBE0": -12.5, "HISS": -12.9, "HSE06, relaxed": -12.3}, "standard_deviation": {"r²SCAN": 1.0, "HSE06": 1.1, "DD-PBE0": 1.1, "HISS": 1.2, "HSE06, relaxed": 1.1}}, "log10 of D, in cm²/s, at 400 °C": {"cells": 6, "mean": {"r²SCAN": -11.0, "HSE06": -10.8, "DD-PBE0": -10.9, "HISS": -11.2, "HSE06, relaxed": -10.7}, "standard_deviation": {"r²SCAN": 0.9, "HSE06": 0.9, "DD-PBE0": 0.9, "HISS": 1.0, "HSE06, relaxed": 0.9}}, "log10 of D at the edge, in cm²/s, at 100 °C": {"cells": 6, "mean": {"r²SCAN": -18.5, "HSE06": -18.5, "DD-PBE0": -18.5, "HISS": -19.2, "HSE06, relaxed": -18.3}, "standard_deviation": {"r²SCAN": 1.6, "HSE06": 1.7, "DD-PBE0": 1.7, "HISS": 1.7, "HSE06, relaxed": 1.7}}, "log10 of D at the edge, in cm²/s, at 200 °C": {"cells": 6, "mean": {"r²SCAN": -14.9, "HSE06": -14.8, "DD-PBE0": -14.9, "HISS": -15.4, "HSE06, relaxed": -14.7}, "standard_deviation": {"r²SCAN": 1.3, "HSE06": 1.3, "DD-PBE0": 1.4, "HISS": 1.4, "HSE06, relaxed": 1.3}}, "log10 of D at the edge, in cm²/s, at 300 °C": {"cells": 6, "mean": {"r²SCAN": -12.6, "HSE06": -12.5, "DD-PBE0": -12.5, "HISS": -12.9, "HSE06, relaxed": -12.3}, "standard_deviation": {"r²SCAN": 1.0, "HSE06": 1.1, "DD-PBE0": 1.1, "HISS": 1.2, "HSE06, relaxed": 1.1}}, "log10 of D at the edge, in cm²/s, at 400 °C": {"cells": 6, "mean": {"r²SCAN": -11.0, "HSE06": -10.8, "DD-PBE0": -10.9, "HISS": -11.2, "HSE06, relaxed": -10.7}, "standard_deviation": {"r²SCAN": 0.9, "HSE06": 0.9, "DD-PBE0": 0.9, "HISS": 1.0, "HSE06, relaxed": 0.9}}, "r²SCAN's_energy_at_charge_+1,_over_its_cell's_mean,_by_the_metals_about_the_O_eV": {"In3": "-0.29, with a standard deviation of 0.33 over the 129 of 131 such O that have a value", "In4": "0.10, with a standard deviation of 0.33 over the 392 of 404 such O that have a value"}}